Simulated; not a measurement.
{"what": "One Ar atom of 25 eV hits bare GaN(10-10), along the normal, as an ion from a plasma would", "aimed_at": "a point 0.1 Å from the highest atom, which is N", "series": "Other records change one of the energy, the projectile, the angle, the aim and the surface.", "method": "Born–Oppenheimer dynamics on r²SCAN forces from plane-wave PAW DFT in VASP, at a cutoff of 400 eV, with the PAW files Ga_d_GW, N_GW_new and Ar_GW, the Γ point, Gaussian smearing of 0.08 eV and no dipole correction. Our script moved the atoms by velocity Verlet, with a varying time step. The slab was relaxed in r²SCAN, to forces of 0.03 eV/Å, and starts at rest, with no thermal or zero-point motion. The Ar arrives as a neutral atom with 25 eV far from the surface, and stands for an ion that has been neutralised on its way in. The atoms at the slab's back are on weak springs, with friction and a mass of at least 16 daltons, so that they take up the shock as a deep solid would. Atoms over 5.6 Å to the side of the first contact have a weaker friction, which takes up what would have spread sideways, unless the projectile has touched them or they're off their sites. Spin-polarised states are tried as atoms come loose. They're also tried every 70 steps while a bond is broken. From 35 fs on, up to 32 more trials come every four steps while a recoil of B, C, N, O, S, Se, Mo or W that has been torn from its bonds has no moment, or has come back with a high spin (when a lower one is tried), and up to 20 of them every ten steps while a bond is broken and there's no spin. A torn recoil counts as loose. If a trial's state is lower, and the atom or group that gains the moment is loose, that gets the difference back as motion, having been pulled back by too high a state. Otherwise the difference is lost. Whatever comes clear of the slab is taken out of the cell, and its energy is corrected for the rest of its way by calculating it and the slab apart. The run ends 60 fs after the last atom had 1 eV or was on its way out, or at a limit of time or steps. It goes on for up to 510 fs after the hardest collision while a halogen, or a projectile heavier than He, is driven in and most of the energy is potential, since it may then rebound. This one first stopped at 315 fs, and was continued in case a displaced atom had been slow only at its turning point. If a bond has changed, an atom other than H is over 2 Å from its place, or the slab has gained or lost an atom, it's then relaxed with its back held, which is a sudden quench. But this flight was stopped early, at 369 fs, and wasn't relaxed, so its greatest and closest values are those up to then. Any relaxation among its runs was at its first stop, and was set aside.", "surface": "The slab was cut from the bulk crystal, with 4 bilayers and a bare, relaxed back. The lowest 2 are held. For this impact it was repeated sideways, to 2 times the area and thickened by 2.8 Å of its crystal. The cell is Ga₁₂₀N₁₂₀, over 197 Å², and 11.9 Å thick. Here only 48 atoms count as its back, and the rest are free.", "known_errors": "This is one trajectory, and no yield or mean. The first collision changes smoothly with the aim and the energy, but what leaves and what damage stays can change wholly with a shift of a few tenths of an Å, as a real surface's vibrations would bring. The surface is undamaged, where one under a plasma is soon disordered. The electrons stay in their ground state, so an ion's neutralisation energy and any heating of the electrons are left out. Along the part of its path that lies no more than 1 Å outside the slab, Lindhard and Scharff's formula puts the projectile's loss to them at 0.4 eV (2% of its energy), which is only a rough guide for so slow an atom. The usual cells' sizes and frictions were tested with the learned potential NEP89 and a ZBL repulsion, on 780 impacts of Ar at 25 to 75 eV on 13 surfaces, against cells of about 800 to 1,500 atoms, which for the amorphous ones were wider but no deeper. The projectile's fate was the same in 97%, and the energy that it kept differed by a mean 0.4% of the impact's. Where either cell lost an atom off its top, both lost as many in about 70%. The counts of broken bonds differed by 28% of their mean. This sort of impact hasn't been checked against measurements.", "doubts": ["Some of these results are doubtful; see the notes after them."], "depths": "Depths count down from the host's top, which is the highest atom of its own elements in the slab at rest, outside any loose molecule, and are negative above that. Bonds are judged by distance.", "first_atoms_near_the_line_of_flight_in_r²SCAN": [{"atom": "N", "depth_Å": 0.0, "off_the_line_by_Å": 0.11, "bonded_to": "3 Ga", "its_shortest_bond_Å": 1.81, "Bader_charge_e": -1.52}, {"atom": "Ga", "depth_Å": 0.27, "off_the_line_by_Å": 1.79, "bonded_to": "3 N", "its_shortest_bond_Å": 1.81, "Bader_charge_e": 1.49}, {"atom": "Ga", "depth_Å": 0.82, "off_the_line_by_Å": 1.6, "bonded_to": "4 N", "its_shortest_bond_Å": 1.89, "Bader_charge_e": 1.61}, {"atom": "Ga", "depth_Å": 0.81, "off_the_line_by_Å": 1.81, "bonded_to": "4 N", "its_shortest_bond_Å": 1.89, "Bader_charge_e": 1.61}], "the_hardest_collision": {"about": "The step with the greatest force on the projectile, before anything had left. Its potential energy counts from the slab at rest and the projectile far away, and is a single point in each method on r²SCAN's structures.", "fs": 27.8, "depth_Å": -0.87, "nearest_atom": "N", "distance_Å": 1.71, "r²SCAN_force_eV_per_Å": 16.0, "the_projectile's_kinetic_energy_eV": 6.5, "potential_energy_eV": {"r²SCAN": 11.03, "r²SCAN+rVV10": 10.78, "PBEsol": 10.1, "RPBE": 11.43}, "the_methods'_spread": "1.33 eV, which is 5% of the impact's energy"}, "starting_structure": {"about": "36 atoms at and beneath the first contact, relaxed in r²SCAN. All places are in Cartesian Å, with x and y from the aim, and z from the host's top. The line of flight crosses x = y = 0 at z = -0.01.", "cell": [[10.845, 0.0, 0.0], [0.97, 18.19, 0.0], [0.0, 0.0, 25.9]], "r²SCAN_gap_on_these_k-points_eV": 1.95, "atoms": ["N -0.10 -0.05 0.00", "N 2.68 1.48 0.00", "N -2.90 -1.55 0.00", "N 2.36 -4.59 0.00", "N -2.58 4.51 0.00", "Ga 0.77 -1.61 -0.27", "Ga -1.71 2.94 -0.27", "Ga 3.55 -0.09 -0.27", "Ga -2.03 -3.12 -0.27", "Ga 1.09 4.45 -0.27", "Ga -4.49 1.42 -0.27", "Ga -1.79 -0.26 -0.81", "Ga 3.79 2.77 -0.81", "Ga 3.47 -3.29 -0.81", "Ga 0.99 1.25 -0.82", "Ga 0.67 -4.81 -0.82", "Ga -4.59 -1.78 -0.82", "N 2.55 -1.58 -0.91", "N -2.71 1.45 -0.91", "N 0.08 2.97 -0.91", "N -0.25 -3.09 -0.91", "N -1.51 -0.81 -2.76", "N 4.07 2.22 -2.76", "N 1.28 0.71 -2.76", "Ga 2.21 -0.99 -2.81", "Ga -0.58 -2.51 -2.81", "Ga -0.26 3.56 -2.81", "Ga -3.05 2.04 -2.81", "Ga -0.41 0.49 -3.67", "Ga 2.38 2.01 -3.67", "Ga -3.20 -1.02 -3.67", "N -1.34 2.22 -3.69", "N 1.13 -2.33 -3.69", "N 1.45 3.73 -3.69", "N 3.92 -0.82 -3.69", "N -0.10 -0.06 -5.53"]}, "notes_on_the_results": {"doubts": ["The run reached its limit of computing time at 369 fs, so more might yet have happened."]}, "run_times": ["r²SCAN relaxation in VASP (240 atoms): 4,688 s on 32 vCPUs (Intel Xeon).", "single points of a free atom or molecule in VASP, in several spin states (r²SCAN) (1 atoms): 32 s on 16 vCPUs (AMD EPYC).", "a leg of a r²SCAN trajectory in VASP, 15 runs (241 atoms): 7,457 to 16,687 s each on 32 vCPUs (AMD EPYC, Intel Xeon).", "r²SCAN relaxation in VASP, after an impact, 2 runs (240 atoms): 8,309 to 14,874 s each on 32 vCPUs (Intel Xeon).", "single points in VASP (r²SCAN, r²SCAN+rVV10, PBEsol, RPBE), 2 runs (240 to 241 atoms): 1,852 to 2,270 s each on 32 vCPUs (AMD EPYC).", "single points of a free atom or molecule in VASP, in several spin states (r²SCAN, r²SCAN+rVV10, PBEsol, RPBE) (1 atoms): 54 s on 16 vCPUs (AMD EPYC).", "r²SCAN single point in VASP, with Bader's charges by critic2 (240 atoms): 764 s on 32 vCPUs (Intel Xeon)."]}